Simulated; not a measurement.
{"material": "amorphous Zn₄₀Sn₂₃Al₂₁In₁₆ oxide", "family": "amorphous oxide semiconductors", "design": {"base": "Zn", "second": "Al", "second_percent": 21, "third": "Sn", "third_percent": 23, "fourth": "In", "fourth_percent": 16}, "nominal_atomic_percent": {"Al": 8.7, "In": 6.63, "O": 58.59, "Sn": 9.52, "Zn": 16.56}, "method": "One cell of this glass, which learned potentials quenched from the melt and DFT then relaxed. One cell's values scatter about the glass's. Springs kept the hot anions from pairing. So fast a quench leaves more disorder than a real glass has, and the composition may really crystallise or unmix. VASP then calculated the cells in r²SCAN+rVV10 at one k-point, without spin. A cell counts as relaxed if no force is over 0.15 eV/Å. A learned potential proposes how the ions follow a strain or a field, and directions in which it slides are pinned. That can leave one cell's modulus a fifth too high. The moduli are Voigt's averages, an upper bound. Neighbours are counted within 1.32 times the cation's usual distance to its three nearest anions, and their means are over the cations. The mean bond length averages each kind of bond's median. The formation energy is from the elements' crystals and molecules, whose runs had their own cutoff and k-meshes, with no correction. The electrons' responses are plain r²SCAN's. The spectrum is of independent electrons on a finer mesh, with the empty bands raised by HSE06's shift. Tauc's line is fitted where α is 30,000 to 200,000 per cm, and no gap is given where it ends well below the cells' lowest transitions. The index is at 633 nm, from ε∞ in a finite field, with that spectrum's dispersion.", "check_against_measurements": {"summary": "Against measurements on dense films and bulk glasses of oxides and oxynitrides, this method's mean error, and its root-mean-square error in a change, were: density 1% low and 5% (45 cases); Young's modulus 18% low and 21% (29 cases); index 1% high and 3% (34 cases); dielectric constant κ 3% low and 37% (76 cases); Tauc gap 13% low and 23% (31 cases, and 1 with no value). Over amorphous materials of all sorts, they were 1% high and 2% for 50 bond lengths, and 1% high and 13% for 53 coordination numbers. No formation energy or thermal conductivity was compared.", "properties": {"density": {"bar": "met", "least_change_taken_as_resolved": "12%"}, "Young's modulus": {"bar": "missed, with an error in a change of 21% (23% among films), against a bar of 11% and 64% for predicting no change", "least_change_taken_as_resolved": "26%"}, "refractive index": {"bar": "missed, with an error in a change of 4.1% among films, against a bar of 3.5% and 19% for predicting no change", "least_change_taken_as_resolved": "7%"}, "dielectric constant κ": {"bar": "missed, with an error in a change of 37% (45% among films), against a bar of 15% and 90% for predicting no change", "least_change_taken_as_resolved": "57%"}, "mean bond length": {"bar": "missed, with an error in a change of 2.7% among films, against a bar of 2% and 22% for predicting no change", "least_change_taken_as_resolved": "4%"}, "mean coordination number": {"bar": "missed, with an error in a change of 13% (15% among films), against a bar of 10% and 69% for predicting no change", "least_change_taken_as_resolved": "17%"}}}, "atoms_in_the_cell": {"Al": 9, "In": 7, "O": 61, "Sn": 10, "Zn": 17}, "density_g_per_cm3": 5.7, "youngs_modulus_gpa": 121.481, "mean_coordination": 4.884, "mean_bond_length_angstrom": 2.013, "formation_energy_ev_per_atom": -2.021, "bulk_modulus_gpa": 113.716, "shear_modulus_gpa": 45.948, "failures": [], "structure_from_the_learned_potential": {"cubic_cell_side_angstrom": 10.813, "positions_angstrom": {"Al": [[4.655, 3.37, 5.533], [2.526, 0.327, 9.445], [9.505, 2.754, 4.121], [0.076, 2.275, 9.208], [7.454, 8.574, 7.355], [0.727, 5.256, 9.442], [5.561, 10.2, 2.718], [4.424, 6.662, 1.009], [7.654, 5.988, 1.035]], "In": [[2.63, 0.373, 5.706], [4.421, 9.032, 8.549], [2.771, 6.039, 6.825], [4.608, 5.793, 4.132], [3.07, 3.524, 9.959], [7.846, 7.822, 3.767], [8.064, 0.349, 8.903]], "O": [[6.464, 6.444, 4.647], [10.652, 9.783, 9.327], [7.182, 1.636, 1.626], [6.587, 0.304, 4.017], [10.159, 10.678, 1.962], [7.707, 6.86, 7.418], [6.623, 4.842, 9.127], [7.842, 7.165, 10.433], [2.017, 0.116, 3.526], [2.003, 6.403, 8.893], [9.143, 9.326, 4.534], [4.613, 0.934, 2.798], [3.382, 7.235, 5.065], [3.942, 5.358, 2.281], [9.135, 6.457, 4.966], [4.07, 1.83, 6.024], [0.576, 8.46, 7.089], [4.934, 7.643, 10.195], [5.383, 10.144, 0.82], [1.337, 4.53, 0.109], [4.138, 9.934, 6.609], [4.208, 5.228, 10.72], [6.779, 8.968, 5.783], [3.038, 7.581, 1.616], [4.535, 7.116, 7.518], [1.851, 0.369, 7.752], [6.032, 4.068, 6.459], [3.301, 4.522, 5.317], [7.112, 2.098, 9.727], [9.889, 1.295, 8.13], [3.717, 4.413, 8.177], [2.389, 0.071, 0.512], [0.863, 5.709, 6.093], [10.297, 6.456, 9.062], [0.521, 8.106, 0.428], [6.566, 9.3, 8.718], [1.732, 1.937, 9.753], [0.098, 3.236, 5.041], [7.19, 9.232, 2.323], [4.568, 9.032, 3.533], [8.245, 3.909, 4.515], [4.332, 0.499, 9.117], [0.363, 3.85, 8.486], [9.944, 2.226, 10.704], [7.03, 1.098, 7.036], [8.66, 4.386, 7.416], [8.187, 10.105, 10.753], [4.178, 2.463, 0.623], [8.886, 4.847, 10.758], [0.757, 8.346, 3.701], [8.774, 9.833, 7.227], [9.188, 1.068, 4.351], [0.542, 0.087, 5.574], [0.665, 5.532, 2.99], [6.129, 6.95, 1.514], [1.869, 2.916, 2.337], [5.256, 3.579, 3.864], [6.899, 4.386, 1.414], [2.522, 9.215, 9.426], [9.551, 3.267, 2.377], [8.857, 6.657, 2.215]], "Sn": [[8.413, 5.791, 9.001], [6.657, 8.688, 0.239], [0.83, 8.041, 9.089], [7.88, 10.741, 5.446], [4.946, 5.838, 8.983], [7.624, 5.285, 5.842], [2.889, 1.26, 2.014], [8.19, 3.034, 0.602], [0.006, 10.419, 7.414], [10.812, 10.278, 3.777]], "Zn": [[0.146, 7.208, 2.107], [5.082, 3.859, 1.696], [2.115, 4.961, 1.856], [8.236, 0.084, 2.004], [1.439, 4.519, 4.529], [5.481, 1.091, 10.738], [0.004, 7.384, 5.497], [10.523, 4.158, 6.69], [6.973, 3.143, 7.967], [2.422, 9.006, 0.642], [2.76, 8.314, 3.466], [4.87, 8.61, 5.387], [0.302, 2.982, 1.248], [5.106, 0.778, 7.28], [9.49, 5.168, 3.333], [10.086, 9.643, 0.348], [6.245, 2.074, 3.338]]}}, "structure_relaxed_by_dft": {"cubic_cell_side_angstrom": 10.797, "positions_angstrom": {"Al": [[4.644, 3.371, 5.531], [2.531, 0.333, 9.434], [9.483, 2.737, 4.109], [0.074, 2.272, 9.194], [7.442, 8.558, 7.345], [0.728, 5.251, 9.42], [5.544, 10.178, 2.724], [4.424, 6.652, 1.006], [7.648, 5.979, 1.037]], "In": [[2.634, 0.37, 5.694], [4.413, 9.02, 8.537], [2.756, 6.029, 6.809], [4.601, 5.785, 4.123], [3.073, 3.514, 9.947], [7.823, 7.809, 3.767], [8.056, 0.35, 8.891]], "O": [[6.447, 6.436, 4.65], [10.624, 9.772, 9.305], [7.156, 1.634, 1.628], [6.569, 0.296, 4.023], [10.149, 10.69, 1.963], [7.683, 6.844, 7.412], [6.613, 4.833, 9.118], [7.818, 7.15, 10.414], [2.01, 0.129, 3.518], [2.005, 6.395, 8.874], [9.135, 9.304, 4.523], [4.602, 0.925, 2.809], [3.363, 7.217, 5.062], [3.945, 5.353, 2.276], [9.114, 6.446, 4.962], [4.066, 1.825, 6.016], [0.583, 8.443, 7.078], [4.929, 7.631, 10.185], [5.364, 10.123, 0.827], [1.337, 4.526, 0.101], [4.136, 9.915, 6.595], [4.208, 5.213, 10.706], [6.775, 8.945, 5.769], [3.02, 7.552, 1.605], [4.529, 7.11, 7.502], [1.854, 0.36, 7.74], [6.018, 4.068, 6.455], [3.292, 4.515, 5.308], [7.104, 2.096, 9.715], [9.874, 1.296, 8.113], [3.708, 4.404, 8.157], [2.378, 0.077, 0.513], [0.853, 5.693, 6.081], [10.281, 6.453, 9.053], [0.518, 8.105, 0.421], [6.556, 9.293, 8.704], [1.73, 1.933, 9.736], [0.099, 3.216, 5.018], [7.178, 9.226, 2.326], [4.561, 8.987, 3.519], [8.228, 3.896, 4.51], [4.333, 0.498, 9.108], [0.362, 3.845, 8.471], [9.926, 2.224, 10.689], [7.031, 1.099, 7.027], [8.646, 4.375, 7.409], [8.177, 10.096, 10.738], [4.174, 2.455, 0.622], [8.872, 4.841, 10.745], [0.752, 8.332, 3.694], [8.764, 9.812, 7.211], [9.168, 1.057, 4.349], [0.543, 0.088, 5.564], [0.662, 5.531, 2.976], [6.124, 6.937, 1.522], [1.884, 2.94, 2.332], [5.252, 3.576, 3.861], [6.892, 4.383, 1.418], [2.519, 9.203, 9.417], [9.532, 3.259, 2.371], [8.849, 6.656, 2.212]], "Sn": [[8.403, 5.779, 8.988], [6.648, 8.678, 0.244], [0.828, 8.033, 9.081], [7.869, 10.718, 5.44], [4.937, 5.827, 8.964], [7.613, 5.274, 5.834], [2.885, 1.268, 2.014], [8.179, 3.028, 0.609], [0.006, 10.405, 7.394], [0.003, 10.259, 3.771]], "Zn": [[0.113, 7.21, 2.093], [5.076, 3.847, 1.698], [2.116, 5.004, 1.831], [8.223, 0.082, 1.992], [1.445, 4.5, 4.506], [5.493, 1.098, 10.742], [0.006, 7.372, 5.478], [10.508, 4.143, 6.668], [6.963, 3.128, 7.952], [2.426, 8.999, 0.65], [2.744, 8.288, 3.462], [4.863, 8.57, 5.385], [0.309, 3.008, 1.244], [5.108, 0.777, 7.275], [9.489, 5.162, 3.337], [10.098, 9.675, 0.347], [6.238, 2.066, 3.353]]}}, "run_times": ["melt and quench on the learned potential PET-MAD-S 1.6 (with VASP's single points, to correct its pressure), 6 runs (97 to 104 atoms): 2,261 to 6,768 s each on 16 vCPUs (AMD EPYC, Intel Xeon).", "r²SCAN+rVV10 relaxation in VASP, 6 runs (97 to 104 atoms): 642 to 7,240 s each on 16 vCPUs (AMD EPYC, Intel Xeon).", "r²SCAN response to a field in VASP, 4 runs (97 to 104 atoms): 2,007 to 2,973 s each on 16 vCPUs (AMD EPYC).", "r²SCAN+rVV10 force constants in VASP, 4 runs (97 to 104 atoms): 1,580 to 2,282 s each on 16 vCPUs (AMD EPYC, Intel Xeon).", "r²SCAN+rVV10 elastic constants in VASP, 6 runs (97 to 104 atoms): 2,631 to 6,941 s each on 16 vCPUs (AMD EPYC, Intel Xeon).", "HSE06 levels in VASP, 4 runs (97 to 104 atoms): 222 to 307 s each on 16 vCPUs (AMD EPYC, Intel Xeon).", "r²SCAN optical spectrum in VASP, 4 runs (97 to 104 atoms): 1,694 to 2,399 s each on 16 vCPUs (AMD EPYC).", "r²SCAN response to a field in VASP (again, by damped steps, as the Born charges had missed their sum rule) (97 atoms): 4,494 s on 16 vCPUs (AMD EPYC)."]}